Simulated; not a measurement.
{"formula": "KHgI3·H2O", "space_group": "Pna2_1", "property": "orbital make-up of the electronic states", "method": {"name": "r²SCAN+rVV10, with Löwdin's projections of the states", "program": "our DFT code", "known_error": "In our tests on 61 crystals, our DFT code and VASP agreed within 0.05 eV on a centre and 1 point on a share nine times in ten, but another choice of orbitals often changes a share by 10 to 60% of itself, and typically moves a centre by 0.1 eV, or by 0.3 for an early metal's d and 0.7 for a metal's p."}, "notes": ["Our DFT code projects the states on free atoms' orbitals, made orthogonal by Löwdin's method, and our own script averages over energy, so counts and shares are approximate.", "A shell's centre is the mean energy of the middle 80% of its filled states, over all its element's atoms, and its marks are the means around their 10% and 90% points. Its count includes its share of the bonds, so a formally empty shell has one too.", "What a shell has below the lowest energy that is counted, as in the 2s bands of N, O and F, is left out, so its count can be short.", "Energies are from the valence-band top, and states are counted down to −12 eV, or −17 for K 3p and Hg 5d. A shell may have gaps between its marks, so its centre is a mean and needn't be a level. Weight in a distant band can pull a mark far out, and the centre too.", "The shares of the highest filled and the lowest empty state are means over any states that are degenerate with them. Those within 0.3 eV can differ, since a flatter band nearby can outweigh that state.", "These states are calculated without spin–orbit coupling, which would split Hg 5d and I 5p.", "The remaining notes are on the crystal's structure and ground state.", "The gap in r²SCAN+rVV10 is typically 20 to 30% too narrow, by our tests.", "With spin–orbit coupling a gap in r²SCAN+rVV10 is usually too narrow, so it needn't be nearer the real one than the gap without."], "caution": "Some of these results are doubtful; see the notes after them.", "values": {"filled_shells": {"K 3p": {"electrons_per_atom": 6.0, "centre_eV": -12.55, "lower_mark_eV": -12.6, "upper_mark_eV": -12.4}, "Hg 5d": {"electrons_per_atom": 10.0, "centre_eV": -6.1, "lower_mark_eV": -6.3, "upper_mark_eV": -5.4}, "O 2p": {"electrons_per_atom": 5.0, "centre_eV": -4.86, "lower_mark_eV": -8.3, "upper_mark_eV": -2.6}, "H 1s": {"electrons_per_atom": 0.4, "centre_eV": -7.77, "lower_mark_eV": -8.3, "upper_mark_eV": -4.4}, "I 5p": {"electrons_per_atom": 5.5, "centre_eV": -1.27, "lower_mark_eV": -3.3, "upper_mark_eV": -0.4}}, "shares_within_0.3_eV_of_the_valence_band_top_percent": {"I 5p": 94, "Hg 5d": 4, "the rest": 1}, "shares_within_0.3_eV_of_the_conduction_band_bottom_percent": {"I 5p": 41, "the rest": 58}, "shares_of_the_highest_filled_state_percent": {"I 5p": 94, "Hg 5d": 4, "the rest": 1}, "shares_of_the_lowest_empty_state_percent": {"I 5p": 38, "the rest": 62}}, "structure": {"cell": {"a": 8.589, "b": 9.114, "c": 11.512}, "sites": [["K", "4a", 0.0432, 0.1683, 0], ["Hg", "4a", 0.2409, 0.693, 0.1508], ["O", "4a", 0.1488, 0.5906, 0.5142], ["H", "4a", 0.1334, 0.5498, 0.5913], ["H", "4a", 0.1179, 0.5118, 0.4625], ["I", "4a", 0.0044, 0.7763, 0.9886], ["I", "4a", 0.2284, 0.4256, 0.8044], ["I", "4a", 0.2389, 0.4031, 0.2121]], "relaxed_in": "r²SCAN+rVV10", "starting_structure": "a calculated one from the Materials Project"}, "ground_state": {"method": "r²SCAN+rVV10", "program": "our DFT code", "energy_above_hull_meV_per_atom": 0, "magnetic_order": "none"}, "notes_on_the_results": {"notes": ["The highest energy at which K 3p holds most of the states is −12.45 eV, and the next band begins 0.25 eV above that.", "The rest of the states lies in shells that aren't named, such as most elements' outer s, or in no orbital, as between the atoms. At the conduction-band bottom it is so large that the named shells are a poor description. Most metals' empty p shells aren't projected on, so their neighbours' counts and shares take in part of that weight.", "The remaining notes are on the crystal's structure and ground state.", "The ground state's band edges weren't searched for again with spin–orbit coupling, so its gap with that may be too wide."]}, "run_times": {"this_property": ["Our DFT code, r²SCAN+rVV10 single point with density of states (32 atoms, 3×3×3 k-mesh, 210-point k-mesh for the density of states): 2.9 min on 16 vCPUs (AMD EPYC)."]}}